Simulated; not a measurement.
{"formula": "CaMg2Ge2", "space_group": "P4/nmm", "property": "orbital make-up of the electronic states", "method": {"name": "r²SCAN, with Löwdin's projections of the states", "program": "our DFT code", "known_error": "In our tests on 61 crystals, our DFT code and VASP agreed within 0.05 eV on a centre and 1 point on a share nine times in ten, but another choice of orbitals often changes a share by 10 to 60% of itself, and typically moves a centre by 0.1 eV, or by 0.3 for an early metal's d and 0.7 for a metal's p."}, "notes": ["Our DFT code projects the states on free atoms' orbitals, made orthogonal by Löwdin's method, and our own script averages over energy, so counts and shares are approximate.", "A shell's centre is the mean energy of the middle 80% of its filled states, over all its element's atoms, and its marks are the means around their 10% and 90% points. Its count includes its share of the bonds, so a formally empty shell has one too.", "Energies are from the Fermi level, and states are counted down to −17 eV. A shell may have gaps between its marks, so its centre is a mean and needn't be a level. Weight in a distant band can pull a mark far out, and the centre too.", "Densities of states are of both spins, and are converged to about 5%, except beside narrow peaks and in dips. Those at the Fermi level are averaged over about 0.1 eV, so beside a steep edge they take in its tail.", "The rest of the states lies in shells that aren't named, such as most elements' outer s, or in no orbital, as between the atoms. Most metals' empty p shells aren't projected on, so their neighbours' counts and shares take in part of that weight.", "The empty d shell of Ca is projected on for the shares, and not for the counts.", "The d shell of Ca is wide enough to take in part of the neighbours' states, so its weight at the Fermi level can be too high."], "caution": "The crystal's structure or ground state is in some doubt; see the notes after the results.", "values": {"filled_shells": {"Ge 4s": {"electrons_per_atom": 1.7, "centre_eV": -8.23, "lower_mark_eV": -9.9, "upper_mark_eV": -4.2}, "Ge 4p": {"electrons_per_atom": 4.0, "centre_eV": -2.18, "lower_mark_eV": -4.5, "upper_mark_eV": -0.6}}, "states_at_the_fermi_level_per_eV_per_atom": 0.25, "mean_states_per_eV_per_atom_in_ranges_from_the_fermi_level": {"−1.5 to 0 eV": 0.47, "−0.3 to 0 eV": 0.23, "0 to 0.3 eV": 0.17, "0 to 1.5 eV": 0.18}, "shares_at_the_fermi_level_percent": {"Ge 4p": 79, "Ca 3d": 11, "Ge 4s": 4, "the rest": 5}, "states_at_the_fermi_level_per_eV_per_atom_of_its_element": {"Ca 3d": 0.14, "Ge 4s": 0.028, "Ge 4p": 0.49}}, "structure": {"origin_choice": 2, "cell": {"a": 4.452, "c": 11.256}, "sites": [["Ca", "2c", 0.25, 0.25, 0.2584], ["Mg", "2a", 0.75, 0.25, 0], ["Mg", "2c", 0.25, 0.25, 0.6331], ["Ge", "2b", 0.75, 0.25, 0.5], ["Ge", "2c", 0.25, 0.25, 0.8597]], "relaxed_in": "r²SCAN", "starting_structure": "a calculated one from the Open Quantum Materials Database"}, "ground_state": {"method": "r²SCAN", "program": "our DFT code", "energy_above_hull_meV_per_atom": 98, "magnetic_order": "none"}, "notes_on_the_results": {"notes": ["Within 1.5 eV of the Fermi level the density of states, per eV and atom and averaged over about 0.1 eV, is highest (0.67) at −1.45 eV. Within 1.5 eV of the Fermi level it is lowest (0.082) at +0.60 eV.", "The remaining notes are on the crystal's structure and ground state.", "Another structure of this formula, one built by analogy with a form of CaZn₂Ge₂, in space group I4/mmm, lies 54 meV per atom below the crystal."]}, "run_times": {"this_property": ["Our DFT code, r²SCAN single point with density of states, 2 runs (10 atoms, 256 k-points, 1,350-point k-mesh for the density of states): 8 to 20 s each on 16 vCPUs.", "Of these, the runs added for the analysis of the shells (methods run: r²SCAN) used 2.1 vCPU-minutes.", "Of these, the runs added for the analysis of the Fermi level (methods run: r²SCAN) used 5.3 vCPU-minutes.", "A calculation may also rest on runs that weren't added for it."]}}